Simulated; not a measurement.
{"formula": "BaMg2CoGa", "space_group": "P4/mmm", "property": "a calculation that gave no result", "of": {"calculation": "the spins' linear response", "settings": {"transition": "Néel", "functional": "r2SCAN"}}, "method": {"name": "the spins' linear response, for the crystal as relaxed in r²SCAN", "program": "dft"}, "notes": ["The remaining notes are on the crystal's structure and ground state.", "r²SCAN puts the magnetic metals Cr, Fe and Co too low in energy beside many of their compounds, so one that has been made can seem unstable, most of all where that element is among its competing phases."], "caution": "The crystal's structure or ground state is in some doubt; see the notes after the results.", "structure": {"cell": {"a": 5.005, "c": 4.737}, "sites": [["Ba", "1a", 0, 0, 0], ["Mg", "2e", 0, 0.5, 0.5], ["Co", "1d", 0.5, 0.5, 0.5], ["Ga", "1c", 0.5, 0.5, 0]], "relaxed_in": "r²SCAN", "starting_structure": "a calculated one from the Alexandria database"}, "ground_state": {"method": "r²SCAN", "program": "dft", "energy_above_hull_meV_per_atom": 140, "magnetic_order": "antiferromagnetic"}, "notes_on_the_results": {"notes": ["The calculation in r²SCAN gave no ordering temperature. The response couldn't be completed, as happens where a moment dies on the finer mesh or the state is unstable, so there are no values.", "The remaining notes are on the crystal's structure and ground state.", "Only some starts reach its moments, and DFT often gives such a metal moments that the real one lacks, so this one's may not be real."]}, "run_times": {"this_calculation": ["r²SCAN single point (10 atoms, 75 k-points, spin-polarised, light settings): 10 s on 4 vCPUs (AMD EPYC).", "r²SCAN single point with exchange couplings, stopped by an error (10 atoms, 7×7×7 k-mesh, spin-polarised): 5.9 min on 16 vCPUs (AMD EPYC).", "Together these used 95 vCPU-minutes."]}}